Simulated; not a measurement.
{"formula": "FrCuO2", "space_group": "Cmcm", "property": "relaxed structure and formation energy", "method": {"name": "r²SCAN", "program": "dft", "known_error": "On oxides and halides in our tests, it missed measured formation enthalpies by 0.07 eV per atom and volumes by 1% on average."}, "notes": ["The values with spin–orbit coupling rest on a further run, with no atom moved. All the others leave it out.", "The hull is built from a list of measured and predicted phases of these elements, in the same method. Most of those were relaxed by a learned potential and then loosely by DFT, which in a few left the potential's cell as it was.", "The formation energy is relative to bcc Fr (a calculated form, as the solid has never been made), fcc Cu and O₂ molecules.", "Our list of phases has no other structure of this formula, so none was compared.", "Nearly all the compounds of Fr from which the hull is built are copies of like elements' compounds, so a missing competing phase is likelier than usual.", "r²SCAN binds monovalent Cu in oxides too weakly against divalent Cu and the metal, by about 0.1 eV for each Cu atom in our test against measurement. So it makes Cu₂O unstable against CuO and Cu, though the real one is stable.", "Francium has no stable isotope, so this crystal is radioactive.", "In our tests on oxides and fluorides of Cu or Ag that is beyond divalent, the gap in r²SCAN was typically 45 to 65% narrower than HSE06's, which may itself be too wide."], "structure": {"cell": {"a": 5.568, "b": 12.168, "c": 5.422}, "sites": [["Fr", "4c", 0, 0.1804, 0.25], ["Cu", "4c", 0, 0.4985, 0.25], ["O", "8f", 0, 0.4003, 0.5028]], "relaxed_in": "r²SCAN", "before_relaxation": {"source": "a guess, made by putting other elements into another crystal's structure, with its cell estimated from like compounds, by learned potentials and a fit to DFT's volumes", "space_group": "Cmcm", "cell": {"a": 5.426, "b": 12.334, "c": 5.512}, "sites": [["Fr", "4c", 0, 0.1834, 0.25], ["Cu", "4c", 0, 0.4982, 0.25], ["O", "8f", 0, 0.4001, 0.5033]]}}, "values": {"formation_energy_eV_per_atom": -1.098, "energy_above_hull_meV_per_atom": 0, "band_gap_eV": 1.34, "gap_is_direct": false, "least_direct_gap_eV": 1.6, "density_g_per_cm3": 5.76, "volume_Å3_per_atom": 22.96, "magnetic_order": "none", "formation_energy_with_spin_orbit_eV_per_atom": -1.102, "band_gap_with_spin_orbit_eV": 1.33, "least_direct_gap_with_spin_orbit_eV": 1.59, "dimensions_of_bonding": 3, "is_polar": false, "nearest_neighbours_Å": {"Cu–O": 1.82, "Fr–O": 3.01}, "neighbours": {"Fr": "6 O (2 at 3.01 and 4 at 3.24 Å)", "Cu": "4 O at 1.82 Å [CuO₄ square, angles 84 to 98°]", "O": "2 Cu at 1.82 Å (96° apart) and 3 Fr (1 at 3.01 and 2 at 3.24 Å)"}, "shortest_distances_of_other_pairs_Å": {"Cu–Cu": 2.71, "Fr–Cu": 3.56}, "lowest_mixture_of_other_formulas": [{"formula": "Fr4Cu3O6", "space_group": "C2/m", "share_of_atoms": 0.65, "formation_energy_eV_per_atom": -1.123, "structure_is_by_analogy": true}, {"formula": "CuO", "space_group": "C2/c", "share_of_atoms": 0.2, "formation_energy_eV_per_atom": -0.771, "structure_is_from": "the Materials Project"}, {"formula": "FrO2", "space_group": "I4/mmm", "share_of_atoms": 0.15, "formation_energy_eV_per_atom": -0.891, "structure_is_by_analogy": true}], "energy_above_that_mixture_meV_per_atom": -80}, "notes_on_the_results": {"notes": ["DFT reaches this structure both by itself and after a learned potential has taken the relaxation's first steps. No distortion of lower symmetry was looked for, except any that an order of spins or orbitals brings, so the crystal may be unstable against one.", "Through its 4 O, Cu shares edges with 2 Cu. That count leaves out Fr.", "The relaxed crystal is itself among the listed phases, one built by analogy with a form of CsCuO₂.", "No moments survive from a start with parallel spins.", "The band gap is indirect, from Γ to a point near k = (0, 0, 0.44). The least direct gap lies at a point near k = (0, 0, 0.33). Here k is in the reciprocal axes of the conventional cell."]}, "run_times": {"relaxation_and_ground_state": ["The learned potential PET-MAD, first guess at the structure, which DFT may not use (8 atoms): 11 s on 4 vCPUs (AMD EPYC).", "r²SCAN single point, 4 runs (8 atoms): from 9 s (36 k-points) to 45 s (48 k-points, spin-polarised) on 4 vCPUs (Intel Xeon), summing to 2.0 min.", "r²SCAN relaxation, 3 runs (8 atoms): from 31 s (48 k-points, 2 steps) to 2.0 min (75 k-points, 10 steps) on 4 vCPUs (Intel Xeon), summing to 3.3 min.", "r²SCAN single point with band energies, 3 runs (8 atoms, 48 k-points): from 11 s (bands at 19 k-points) to 22 s (bands at 63 k-points) on 4 vCPUs (Intel Xeon), summing to 46 s.", "r²SCAN+SOC single point with band energies (8 atoms, 36 k-points, bands at 13 k-points): 55 s on 4 vCPUs (Intel Xeon).", "Together these used 29 vCPU-minutes."]}}